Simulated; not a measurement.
{"formula": "CeMgTcN3", "space_group": "P2_1/m", "property": "spin–orbit splittings at the band edges", "method": {"name": "r²SCAN with spin–orbit coupling", "program": "dft", "known_error": "In our tests on 11 semiconductors with no atom heavier than tellurium, r²SCAN's split-off energies were typically 5% under the measured ones (in Carrier and Wei, arXiv:cond-mat/0403409), while its gaps are usually too narrow, and its spin splittings have had only one test against measurement (Sakano et al., arXiv:1205.3005)."}, "notes": ["The bands, and so the gap, were made self-consistent with spin–orbit coupling, with no atom moved.", "The crystal has an inversion, which with time reversal keeps every level twofold, so no band's spins are split.", "Coordinates of k are in the reciprocal axes of the conventional cell."], "caution": "The crystal's structure or ground state is in some doubt; see the notes after the results.", "values": {"r²SCAN_gap_without_the_coupling_eV": 0.44, "r²SCAN_gap_with_the_coupling_eV": 0.43, "valence_top_at": "near k = (0, 0.14, 0)", "conduction_bottom_at": "near k = (0.4, 0, −0.23)", "valence_spin_splitting_meV": 0, "valence_spin_splitting_coefficient_α_eV_Å": 0, "conduction_spin_splitting_meV": 0, "conduction_spin_splitting_coefficient_α_eV_Å": 0}, "structure": {"cell": {"a": 5.699, "b": 3.162, "c": 8.422, "beta": 106.98}, "sites": [["Ce", "2e", 0.0304, 0.25, 0.2153], ["Mg", "2e", 0.6415, 0.25, 0.4191], ["Tc", "2e", 0.5039, 0.25, 0.876], ["N", "2e", 0.1852, 0.25, 0.6743], ["N", "2e", 0.2546, 0.25, 0.0081], ["N", "2e", 0.6553, 0.25, 0.6723]], "relaxed_in": "r²SCAN", "starting_structure": "a calculated one from the Alexandria database"}, "ground_state": {"method": "r²SCAN", "program": "dft", "energy_above_hull_meV_per_atom": 73, "magnetic_order": "none"}, "notes_on_the_results": {"notes": ["Without the coupling, neither edge is a threefold level that lies clear of the other bands, so no split-off energy is given.", "The remaining notes are on the crystal's structure and ground state.", "In r²SCAN, a gap as narrow as this crystal's is often half the real one, or less."]}, "run_times": {"this_property": ["r²SCAN+SOC single point with band energies (12 atoms, 120 k-points, with a search for the band edges over many further k-points): 14 s on 16 vCPUs (Intel Xeon)."]}}